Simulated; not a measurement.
{"formula": "Ag5BiO4", "space_group": "P2_1/c", "property": "effective masses", "method": {"name": "r²SCAN without spin–orbit coupling or phonons, as the bare bands' conductivity masses, averaged over each edge's carriers at 300 K", "program": "The DFT code and BoltzTraP2 26.3.1", "known_error": "In our tests against HSE06 with spin–orbit coupling, r²SCAN's mean masses were 8% off for the electrons of 12 semiconductors and 13% off for the holes of nine, which were mostly too light."}, "notes": ["A carrier's mass is the harmonic mean over directions.", "The distance to the next band is the least at one k-point, among the states within 0.1 eV of the edge.", "Spin–orbit coupling on its heavy atoms can change the masses markedly.", "Coordinates of k are in the reciprocal axes of the conventional cell.", "The remaining notes are on the crystal's structure and ground state.", "r²SCAN puts Cu's and Ag's filled d levels too high, so such a compound's gap is typically 0.8 to 1.5 eV too narrow, and can close."], "values": {"electron_mass_mₑ": 2.6, "electron_masses_by_direction_mₑ": {"at 7° from the normal to the ab plane": 1.1, "along b": 6.2, "at 7° from a": 11}, "electron_density_of_states_mass_mₑ": 6.5, "effective_density_of_conduction_states_at_300_K_per_cm3": 4.2e+20, "conduction_bottom_at": "near k = (0.07, 0, −0.46)", "distance_to_the_next_conduction_band_eV": 0.0, "hole_mass_mₑ": 2.4, "hole_masses_by_direction_mₑ": {"along b": 1.2, "at 12° from the normal to the ab plane": 4.0, "at 12° from a": 5.6}, "hole_density_of_states_mass_mₑ": 4.2, "effective_density_of_valence_states_at_300_K_per_cm3": 2.1e+20, "valence_top_at": "zone-boundary point k = (0.5, 0.5, −0.5)", "distance_to_the_next_valence_band_eV": 0.0}, "structure": {"cell": {"a": 5.902, "b": 8.885, "c": 13.746, "beta": 113.9}, "sites": [["Ag", "2a", 0, 0, 0], ["Ag", "2d", 0.5, 0, 0.5], ["Ag", "4e", 0.1121, 0.1409, 0.6472], ["Ag", "4e", 0.1156, 0.2305, 0.3751], ["Ag", "4e", 0.209, 0.5085, 0.7451], ["Ag", "4e", 0.3743, 0.7278, 0.1224], ["Bi", "4e", 0.4161, 0.6202, 0.3769], ["O", "4e", 0.0535, 0.6339, 0.3795], ["O", "4e", 0.1952, 0.593, 0.1943], ["O", "4e", 0.4314, 0.1377, 0.9422], ["O", "4e", 0.4667, 0.6379, 0.8704]], "relaxed_in": "r²SCAN", "starting_structure": "a measured one from the Crystallography Open Database"}, "ground_state": {"method": "r²SCAN", "program": "dft", "energy_above_hull_meV_per_atom": 0, "magnetic_order": "none"}, "notes_on_the_results": {"notes": ["Two bands meet at the valence top."]}, "run_times": {"this_property": ["r²SCAN single point with band energies, 6 runs (40 atoms, 16 k-points): from 32 s (bands at 33 k-points) to 3.1 min (bands at 320 k-points) on 16 vCPUs (AMD EPYC), summing to 12 min.", "r²SCAN single point with band energies (40 atoms, 16 k-points, bands at 1 k-point): 44 s on 4 vCPUs (AMD EPYC).", "BoltzTraP2, band interpolation and Boltzmann transport (40 atoms, 12 bands, 642 irreducible k-points): 46 s on 4 vCPUs (AMD EPYC).", "Together these used 3.2 vCPU-hours."]}}